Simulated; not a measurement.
{"formula": "CaMg5Au6", "space_group": "P2/m", "property": "orbital make-up of the electronic states", "method": {"name": "r²SCAN, with Löwdin's projections of the states", "program": "our DFT code", "known_error": "In our tests on 61 crystals, our DFT code and VASP agreed within 0.05 eV on a centre and 1 point on a share nine times in ten, but another choice of orbitals often changes a share by 10 to 60% of itself, and typically moves a centre by 0.1 eV, or by 0.3 for an early metal's d and 0.7 for a metal's p."}, "notes": ["Our DFT code projects the states on free atoms' orbitals, made orthogonal by Löwdin's method, and our own script averages over energy, so counts and shares are approximate.", "A shell's centre is the mean energy of the middle 80% of its filled states, over all its element's atoms, and its marks are the means around their 10% and 90% points. Its count includes its share of the bonds, so a formally empty shell has one too.", "Energies are from the Fermi level, and states are counted down to −12 eV. A shell may have gaps between its marks, so its centre is a mean and needn't be a level. Weight in a distant band can pull a mark far out, and the centre too.", "Densities of states are of both spins, and are converged to about 5%, except beside narrow peaks and in dips. Those at the Fermi level are averaged over about 0.1 eV, so beside a steep edge they take in its tail.", "The empty d shell of Ca is projected on for the shares, and not for the counts.", "The d shell of Ca is wide enough to take in part of the neighbours' states, so its weight at the Fermi level can be too high.", "These states are calculated without spin–orbit coupling, which would split Au 5d."], "caution": "Some of these results are doubtful; see the notes after them.", "values": {"filled_shells": {"Au 5d": {"electrons_per_atom": 9.8, "centre_eV": -4.94, "lower_mark_eV": -5.9, "upper_mark_eV": -3.9}}, "states_at_the_fermi_level_per_eV_per_atom": 0.28, "mean_states_per_eV_per_atom_in_ranges_from_the_fermi_level": {"−1.5 to 0 eV": 0.29, "−0.3 to 0 eV": 0.31, "0 to 0.3 eV": 0.27, "0 to 1.5 eV": 0.31}, "shares_at_the_fermi_level_percent": {"Ca 3d": 11, "Au 5d": 8, "the rest": 81}, "states_at_the_fermi_level_per_eV_per_atom_of_its_element": {"Ca 3d": 0.39, "Au 5d": 0.044}}, "structure": {"cell": {"a": 4.715, "b": 6.676, "c": 7.434, "beta": 107.91}, "sites": [["Ca", "1a", 0, 0, 0], ["Mg", "1b", 0, 0.5, 0], ["Mg", "2m", 0.3329, 0, 0.6625], ["Mg", "2n", 0.3394, 0.5, 0.6754], ["Au", "2j", 0.5, 0.2666, 0], ["Au", "4o", 0.1724, 0.2629, 0.3486]], "relaxed_in": "r²SCAN", "starting_structure": "a calculated one from the Alexandria database"}, "ground_state": {"method": "r²SCAN", "program": "our DFT code", "energy_above_hull_meV_per_atom": 29, "magnetic_order": "none"}, "notes_on_the_results": {"notes": ["Within 1.5 eV of the Fermi level the density of states, per eV and atom and averaged over about 0.1 eV, is highest (0.35) at the upper end of that range. Within 1.5 eV of the Fermi level it is lowest (0.24) at −1.30 eV.", "The rest of the states lies in shells that aren't named, such as most elements' outer s, or in no orbital, as between the atoms. At the Fermi level it is so large that the named shells are a poor description. Most metals' empty p shells aren't projected on, so their neighbours' counts and shares take in part of that weight."]}, "run_times": {"this_property": ["Our DFT code, r²SCAN single point with density of states, 2 runs (12 atoms, 240 k-points, 1,500-point k-mesh for the density of states): 51 to 56 s each on 16 vCPUs (AMD EPYC).", "Of these, the runs added for the analysis of the shells (methods run: r²SCAN) used 14 vCPU-minutes.", "Of these, the runs added for the analysis of the Fermi level (methods run: r²SCAN) used 15 vCPU-minutes.", "A calculation may also rest on runs that weren't added for it."]}}